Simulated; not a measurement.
{"material": "amorphous Al₇₂Ti₁₉Mg₉ oxide", "family": "silicate glasses and oxynitrides", "design": {"base": "Al", "second": "Mg", "second_percent": 9, "third": "Ti", "third_percent": 19, "fourth": null, "fourth_percent": 0, "nitrogen": 0}, "nominal_atomic_percent": {"Al": 28.24, "Mg": 3.53, "O": 60.78, "Ti": 7.45}, "method": "One cell of this glass, which learned potentials quenched from the melt and DFT then relaxed. One cell's values scatter about the glass's. Springs kept the hot anions from pairing. So fast a quench leaves more disorder than a real glass has, and the composition may really crystallise or unmix. VASP then calculated the cells in r²SCAN+rVV10 at one k-point, without spin. A learned potential proposes how the ions follow a strain or a field, and directions in which it slides are pinned. That can leave one cell's modulus a fifth too high. The moduli are Voigt's averages, an upper bound. Neighbours are counted within 1.32 times the cation's usual distance to its three nearest anions, and their means are over the cations. The mean bond length averages each kind of bond's median. The formation energy is from the elements' crystals and molecules, with no correction. The electrons' responses are plain r²SCAN's. The spectrum is of independent electrons on a finer mesh, with the empty bands raised by HSE06's shift. Tauc's line is fitted where α is 30,000 to 200,000 per cm, and no gap is given where it ends well below the cells' lowest transitions. The index is at 633 nm, from ε∞ in a finite field, with that spectrum's dispersion.", "check_against_measurements": {"summary": "Against measurements on dense films and bulk glasses of oxides and oxynitrides, this method's mean error, and its root-mean-square error in a change, were: density 1% low and 5% (45 cases); Young's modulus 18% low and 21% (29 cases); index 1% high and 3% (34 cases); dielectric constant κ 3% low and 37% (76 cases); Tauc gap 13% low and 23% (31 cases, and 1 with no value). Over amorphous materials of all sorts, they were 1% high and 2% for 50 bond lengths, and 1% high and 13% for 53 coordination numbers. No formation energy or thermal conductivity was compared.", "properties": {"density": {"bar": "met", "least_change_taken_as_resolved": "12%"}, "Young's modulus": {"bar": "missed, with an error in a change of 21% (23% among films), against a bar of 11% and 64% for predicting no change", "least_change_taken_as_resolved": "26%"}, "refractive index": {"bar": "missed, with an error in a change of 4.1% among films, against a bar of 3.5% and 19% for predicting no change", "least_change_taken_as_resolved": "7%"}, "dielectric constant κ": {"bar": "missed, with an error in a change of 37% (45% among films), against a bar of 15% and 90% for predicting no change", "least_change_taken_as_resolved": "45%"}, "Tauc gap": {"bar": "missed, with an error in a change of 23%, against a bar of 9% and 39% for predicting no change", "least_change_taken_as_resolved": "26%"}, "mean bond length": {"bar": "missed, with an error in a change of 2.7% among films, against a bar of 2% and 22% for predicting no change", "least_change_taken_as_resolved": "4%"}, "mean coordination number": {"bar": "missed, with an error in a change of 13% (15% among films), against a bar of 10% and 69% for predicting no change", "least_change_taken_as_resolved": "17%"}}}, "atoms_in_the_cell": {"Al": 28, "Mg": 3, "O": 61, "Ti": 8}, "density_g_per_cm3": 3.321, "youngs_modulus_gpa": 119.992, "mean_coordination": 4.744, "mean_bond_length_angstrom": 1.85, "formation_energy_ev_per_atom": -3.219, "static_dielectric_constant": 11.496, "refractive_index": 1.835, "tauc_gap_ev": 4.586, "bulk_modulus_gpa": 114.118, "shear_modulus_gpa": 45.288, "electronic_dielectric_constant": 3.27, "hse06_gap_between_levels_at_gamma_ev": 4.6, "failures": [], "structure_from_the_learned_potential": {"cubic_cell_side_angstrom": 10.305, "positions_angstrom": {"Al": [[1.687, 5.912, 3.407], [1.777, 1.652, 3.475], [7.682, 0.674, 9.524], [7.975, 9.848, 2.277], [5.143, 4.562, 5.138], [6.973, 2.7, 2.949], [8.923, 4.693, 2.683], [2.246, 9.778, 6.698], [0.075, 6.347, 5.459], [5.421, 0.648, 2.177], [5.258, 9.158, 0.094], [10.181, 0.932, 1.246], [5.721, 7.09, 7.315], [10.046, 8.361, 0.385], [3.933, 3.59, 2.428], [1.243, 2.759, 8.996], [8.882, 7.419, 3.301], [9.687, 3.13, 5.146], [5.32, 6.022, 10.143], [2.876, 6.706, 6.392], [7.975, 6.306, 9.03], [7.7, 5.082, 6.248], [4.51, 1.617, 4.82], [2.684, 7.228, 0.888], [0.26, 9.642, 4.155], [3.941, 1.937, 10.233], [3.05, 4.908, 9.053], [1.391, 3.782, 1.213]], "Mg": [[5.302, 10.199, 7.57], [3.226, 8.803, 3.794], [7.083, 2.062, 5.822]], "O": [[10.117, 2.363, 10.102], [3.405, 2.254, 3.511], [6.274, 9.428, 1.551], [10.029, 7.966, 4.562], [2.378, 7.334, 2.63], [5.428, 2.533, 1.952], [7.586, 8.69, 3.866], [7.562, 2.488, 9.44], [5.687, 7.457, 9.12], [4.668, 0.046, 3.75], [6.978, 5.099, 9.893], [3.494, 8.601, 0.188], [1.832, 10.191, 3.569], [1.816, 5.909, 5.193], [5.745, 0.719, 5.875], [1.11, 7.247, 0.044], [5.914, 8.595, 6.436], [4.997, 2.207, 8.835], [6.634, 5.522, 4.964], [8.546, 3.372, 3.842], [7.808, 3.605, 1.604], [7.351, 6.358, 7.389], [7.045, 0.925, 3.075], [3.029, 1.042, 6.018], [8.935, 1.76, 5.934], [3.543, 5.884, 0.208], [5.927, 2.906, 4.481], [1.005, 2.138, 1.975], [2.763, 8.365, 5.784], [7.818, 6.098, 2.82], [4.54, 6.095, 6.361], [3.255, 3.297, 0.768], [6.833, 3.677, 6.953], [0.564, 10.133, 5.811], [0.735, 9.841, 0.474], [10.171, 5.81, 3.557], [9.127, 7.523, 9.45], [4.714, 4.966, 3.387], [4.835, 4.858, 8.786], [0.065, 6.871, 7.154], [0.647, 2.246, 7.43], [8.62, 0.175, 8.15], [9.623, 0.229, 2.957], [3.887, 3.459, 5.729], [9.289, 5.009, 8.944], [1.401, 4.44, 9.757], [1.076, 9.814, 8.128], [8.516, 0.407, 0.73], [10.038, 4.525, 1.321], [1.068, 2.732, 4.809], [2.319, 6.204, 8.023], [2.659, 3.453, 7.997], [2.242, 4.524, 2.575], [5.606, 6.685, 1.455], [5.058, 7.848, 3.98], [9.402, 4.792, 5.874], [9.084, 8.301, 1.822], [2.331, 1.427, 9.593], [4.342, 0.477, 0.753], [3.504, 9.703, 8.073], [6.22, 10.093, 9.243]], "Ti": [[0.452, 6.259, 8.769], [5.928, 6.419, 3.148], [2.3, 9.891, 9.514], [6.05, 9.257, 4.72], [2.37, 2.731, 6.329], [9.953, 0.699, 7.154], [8.773, 3.715, 0.038], [6.148, 3.542, 8.674]]}}, "structure_relaxed_by_dft": {"cubic_cell_side_angstrom": 10.303, "positions_angstrom": {"Al": [[1.688, 5.905, 3.413], [1.775, 1.653, 3.473], [7.68, 0.681, 9.522], [7.97, 9.848, 2.276], [5.144, 4.559, 5.134], [6.963, 2.701, 2.941], [8.92, 4.689, 2.687], [2.244, 9.779, 6.707], [0.07, 6.349, 5.459], [5.412, 0.645, 2.169], [5.262, 9.151, 0.085], [10.176, 0.935, 1.245], [5.724, 7.088, 7.311], [10.046, 8.363, 0.381], [3.926, 3.596, 2.424], [1.236, 2.758, 8.986], [8.881, 7.417, 3.295], [9.693, 3.127, 5.15], [5.323, 6.018, 10.146], [2.879, 6.702, 6.396], [7.975, 6.308, 9.022], [7.701, 5.075, 6.246], [4.501, 1.627, 4.826], [2.686, 7.223, 0.893], [0.259, 9.642, 4.157], [3.941, 1.942, 10.23], [3.051, 4.906, 9.061], [1.388, 3.779, 1.21]], "Mg": [[5.304, 10.192, 7.559], [3.219, 8.798, 3.795], [7.088, 2.055, 5.796]], "O": [[10.111, 2.363, 10.092], [3.401, 2.26, 3.511], [6.269, 9.424, 1.548], [10.029, 7.967, 4.557], [2.378, 7.325, 2.637], [5.416, 2.531, 1.94], [7.579, 8.681, 3.865], [7.56, 2.49, 9.436], [5.688, 7.454, 9.117], [4.662, 0.047, 3.749], [6.984, 5.098, 9.89], [3.506, 8.587, 0.189], [1.834, 10.19, 3.571], [1.815, 5.908, 5.199], [5.74, 0.725, 5.869], [1.112, 7.247, 0.05], [5.912, 8.593, 6.435], [4.996, 2.205, 8.827], [6.636, 5.52, 4.959], [8.546, 3.363, 3.845], [7.795, 3.608, 1.605], [7.35, 6.35, 7.385], [7.038, 0.926, 3.07], [3.027, 1.04, 6.017], [8.939, 1.756, 5.937], [3.547, 5.881, 0.216], [5.926, 2.91, 4.469], [1.0, 2.14, 1.975], [2.767, 8.363, 5.793], [7.819, 6.094, 2.818], [4.543, 6.089, 6.361], [3.252, 3.301, 0.762], [6.837, 3.668, 6.944], [0.574, 10.126, 5.815], [0.737, 9.845, 0.472], [10.17, 5.802, 3.56], [9.125, 7.519, 9.454], [4.705, 4.968, 3.39], [4.836, 4.851, 8.792], [0.055, 6.871, 7.156], [0.65, 2.244, 7.416], [8.613, 0.162, 8.15], [9.617, 0.231, 2.959], [3.906, 3.44, 5.737], [9.29, 5.011, 8.936], [1.398, 4.44, 9.754], [1.083, 9.826, 8.142], [8.511, 0.421, 0.732], [10.03, 4.521, 1.318], [1.071, 2.723, 4.807], [2.326, 6.207, 8.031], [2.654, 3.467, 7.987], [2.236, 4.517, 2.579], [5.615, 6.676, 1.459], [5.049, 7.846, 3.978], [9.406, 4.785, 5.879], [9.077, 8.303, 1.815], [2.331, 1.44, 9.585], [4.325, 0.473, 0.743], [3.508, 9.705, 8.083], [6.213, 10.106, 9.239]], "Ti": [[0.459, 6.261, 8.765], [5.934, 6.421, 3.155], [2.317, 9.897, 9.532], [6.041, 9.256, 4.717], [2.369, 2.733, 6.329], [9.944, 0.69, 7.153], [8.765, 3.722, 0.038], [6.146, 3.537, 8.665]]}}, "run_times": ["melt and quench on the learned potential PET-MAD-S 1.6 (with VASP's single points, to correct its pressure), 6 runs (97 to 100 atoms): 2,871 to 7,190 s each on 4 vCPUs (AMD EPYC, Intel Xeon).", "r²SCAN+rVV10 relaxation in VASP, 6 runs (97 to 100 atoms): 343 to 1,206 s each on 16 vCPUs (AMD EPYC, Intel Xeon).", "r²SCAN response to a field in VASP, 4 runs (99 to 100 atoms): 580 to 1,589 s each on 16 vCPUs (AMD EPYC, Intel Xeon).", "r²SCAN+rVV10 force constants in VASP, 4 runs (99 to 100 atoms): 494 to 685 s each on 16 vCPUs (AMD EPYC).", "r²SCAN+rVV10 elastic constants in VASP, 6 runs (97 to 100 atoms): 590 to 1,050 s each on 16 vCPUs (AMD EPYC).", "HSE06 levels in VASP, 4 runs (99 to 100 atoms): 133 to 196 s each on 16 vCPUs (AMD EPYC).", "r²SCAN optical spectrum in VASP, 4 runs (99 to 100 atoms): 324 to 632 s each on 16 vCPUs (AMD EPYC, Intel Xeon)."]}